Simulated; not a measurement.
{"formula": "LaScAgIn", "space_group": "F-43m", "property": "magnetic ground state among collinear orders", "method": {"name": "r²SCAN", "program": "dft", "known_error": "On metals with no moment on V to Ni or in an f shell in our tests, it told rightly whether a magnet has a net moment or is an antiferromagnet in 4 of 7, gave moments to 7 of 18 that have no magnetic order, and made weak magnets' moments several times too large. Its competing phases and elements may have used any of our builds. Put on one zero, their energies agreed within 0.13 meV per atom in nine of ten, but about one magnetic run in fifty ended in another state."}, "values": {"magnetic_order": "none", "kind_of_order_is_decided_in_this_method": true, "net_moment_μB_per_formula_unit": 0.0}, "structure": {"cell": {"a": 7.443}, "sites": [["La", "4a", 0, 0, 0], ["Sc", "4b", 0.5, 0.5, 0.5], ["Ag", "4c", 0.25, 0.25, 0.25], ["In", "4d", 0.75, 0.75, 0.75]], "relaxed_in": "r²SCAN", "starting_structure": "a calculated one from the Alexandria database"}, "ground_state": {"method": "r²SCAN", "program": "dft", "energy_above_hull_meV_per_atom": 81}, "notes_on_the_results": {"notes": ["No lower state came from starting with parallel or opposed spins. The first, coarse run had moments, which died in the relaxation."]}}